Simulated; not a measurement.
{"formula": "Zr3NbC4", "space_group": "R-3m", "property": "surface energy and work function", "of": {"face": "(0 1 -1 8)", "termination": "Zr3NbC4, with Zr3NbC4 at 2.33 Å beneath it as cut"}, "method": {"name": "r²SCAN on a slab", "program": "dft", "known_error": "In our r²SCAN tests, work functions were 0.2 eV too low on average and up to 0.7 (37 faces of 16 crystals), and five elements' mean surface energies within 21% of measurement; compounds' are untested."}, "notes": ["The surface stress is rough: in our test on one face of a metal, it went from 0.8 to 1.9 N/m with the mesh and the thickness.", "The cut breaks 23.1 Zr–Zr (3.29 to 3.32 Å), 13.9 Zr–C (2.33 to 2.35 Å), 9.2 Zr–Nb (3.26 Å), 4.6 Nb–C (2.28 Å) and 4.6 Nb–Nb (3.29 Å) bonds per nm², for the two new faces together.", "The slab is bare and stoichiometric. A learned potential (PET-OMat) chose its cut and starting positions, from which r²SCAN relaxed it. A reconstruction may have been missed, and no other thickness was tried."], "values": {"surface_energy_J_per_m2": 1.58, "work_function_eV": 3.68, "tensile_surface_stress_averaged_over_directions_N_per_m": 2.8, "outer_atoms_move_out_from_slab_middle_A": {"C": {"least": -0.08, "greatest": 0.03}, "Zr": -0.06, "Nb": -0.25}}, "structure": {"cell": {"a": 3.286, "c": 32.248}, "sites": [["Zr", "3a", 0, 0, 0], ["Zr", "6c", 0, 0, 0.2487], ["Nb", "3b", 0, 0, 0.5], ["C", "6c", 0, 0, 0.1277], ["C", "6c", 0, 0, 0.3759]], "relaxed_in": "r²SCAN", "starting_structure": "a calculated one from the Materials Project", "slab": {"atoms": 40, "thickness_A": 11.6, "surface_cell": {"a": 3.29, "b": 13.16, "gamma": 90.0}}}, "ground_state": {"method": "r²SCAN", "program": "dft", "energy_above_hull_meV_per_atom": 7, "magnetic_order": "none"}, "run_times": {"this_property": ["The learned potential PET-OMat, first guess at the structure, which DFT may not use (8 atoms): 13 s on 4 vCPUs (Intel Xeon).", "The learned potential PET-OMat, screening and relaxations of candidate slabs, 3 runs (at most 112 atoms): from 18 s (1 face) to 2.4 min (14 faces) on 16 vCPUs, summing to 3.3 min.", "r²SCAN relaxation in a fixed cell (40 atoms, 33 k-points, cell with vacuum, 6 steps): 19 s on 16 vCPUs (AMD EPYC).", "r²SCAN single point, 2 runs: 66 s (40 atoms, 85 k-points, cell with vacuum) and 8.5 min (8 atoms, 2,380 k-points) on 4 vCPUs (AMD EPYC).", "r²SCAN relaxation in a fixed cell, 3 runs (cell with vacuum): from 9 s (16 atoms, 77 k-points, 6 steps) to 54 s (64 atoms, 24 k-points, 6 steps) on 16 vCPUs (AMD EPYC), summing to 91 s.", "r²SCAN single point, 5 runs: from 11 s (16 atoms, 170 k-points, cell with vacuum) to 69 s (64 atoms, 45 k-points, cell with vacuum) on 16 vCPUs (AMD EPYC), summing to 3.3 min.", "r²SCAN single point (8 atoms, 2,040 k-points): 70 s on 4 vCPUs (AMD EPYC).", "Together these used 3.0 vCPU-hours.", "These runs were for 4 cuts of its faces together."]}}